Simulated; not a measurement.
{"formula": "MoMn3B4", "space_group": "Pm", "property": "relaxed structure and formation energy", "method": {"name": "r²SCAN", "program": "dft", "known_error": "On magnetic metals in our tests, it missed measured formation enthalpies by 0.08 eV per atom and volumes by 2% on average. Its competing phases and elements may have used any of our builds. Put on one zero, their energies agreed within 0.13 meV per atom in nine of ten, but about one magnetic run in fifty ended in another state."}, "notes": ["A learned potential took the relaxation's first steps, and DFT finished it. No distortion of lower symmetry was looked for, except any that an order of spins or orbitals brings, so the crystal may be unstable against one.", "The hull is built from a list of measured and predicted phases of these elements, in the same method. Most of those were relaxed by a learned potential and then loosely by DFT, which in a few left the potential's cell as it was.", "In our tests the cohesive energies of 22 transition metals missed by 0.4 eV per atom on average, and a compound carries its elements' errors in proportion.", "The states at the Fermi level are averaged over about 0.1 eV.", "A label such as Mn1 counts that element's sites, in the structure's order.", "The formation energy is relative to bcc Mo, antiferromagnetic δ-Mn (lower in r²SCAN than its usual form) and α-rhombohedral B.", "Our list of phases has no other structure of this formula, so none was compared.", "r²SCAN can give a metal moments that are too large, or that the real one lacks, and can choose the wrong order."], "values": {"formation_energy_eV_per_atom": -0.459, "energy_above_hull_meV_per_atom": 24, "cohesive_energy_eV_per_atom": 5.47, "band_gap_eV": 0.0, "states_at_fermi_level_per_eV_per_atom": 0.24, "unenhanced_sommerfeld_coefficient_mJ_per_K2_per_mol_of_atoms": 0.57, "density_g_per_cm3": 6.97, "volume_Å3_per_atom": 9.06, "magnetic_order": "ferromagnetic", "kind_of_order_is_decided_in_this_method": true, "net_moment_μB_per_formula_unit": 7.25, "dimensions_of_bonding": 3, "is_polar": true, "nearest_neighbours_Å": {"B–B": 1.8, "Mn–B": 2.17, "Mo–B": 2.27}, "neighbours": {"Mo": "7 B at 2.27 to 2.32 Å, 8 Mn at 2.71 to 3.03 Å and 2 Mo at 3.00 Å", "Mn1": "7 B at 2.19 to 2.30 Å, 8 Mn at 2.68 to 3.00 Å and 2 Mo at 3.01 and 3.03 Å", "Mn2": "7 B at 2.22 to 2.37 Å, 6 Mn (2 at 2.68, 3 at 3.00 and 1 at 3.06 Å) and 4 Mo (2 at 2.73 and 2 at 2.77 Å)", "Mn3": "7 B at 2.17 to 2.38 Å, 2 Mo at 2.71 Å and 8 Mn at 2.74 to 3.06 Å", "B1, B3 and B4": "2 B at 1.80 to 1.81 Å (112 to 113° apart), 5 Mn at 2.17 to 2.38 Å and 2 Mo at 2.27 to 2.32 Å", "B2": "2 B at 1.81 Å (112° apart), 6 Mn at 2.19 to 2.30 Å and 1 Mo at 2.31 Å"}, "lowest_mixture_of_other_formulas": [{"formula": "MnB", "space_group": "Pnma", "share_of_atoms": 0.75, "formation_energy_eV_per_atom": -0.468, "structure_is_from": "the Materials Project"}, {"formula": "MoB", "space_group": "I4_1/amd", "share_of_atoms": 0.25, "formation_energy_eV_per_atom": -0.525, "structure_is_from": "the Materials Project"}], "energy_above_that_mixture_meV_per_atom": 24}, "structure": {"cell": {"a": 4.282, "b": 2.997, "c": 5.646, "beta": 90.41}, "sites": [["Mo", "1a", 0, 0, 0], ["Mn", "1a", 0.2506, 0, 0.4988], ["Mn", "1b", 0.4945, 0.5, 0.1519], ["Mn", "1b", 0.7502, 0.5, 0.6471], ["B", "1a", 0.4929, 0, 0.8508], ["B", "1a", 0.7573, 0, 0.3647], ["B", "1b", 0.2785, 0.5, 0.783], ["B", "1b", 0.9784, 0.5, 0.3025]], "relaxed_in": "r²SCAN", "before_relaxation": {"source": "a calculated one, made by putting other elements into a structure from the Materials Project or the Crystallography Open Database and relaxing it with the learned potential PET-OMat", "space_group": "Pm", "cell": {"a": 4.237, "b": 3.004, "c": 5.641, "beta": 91.02}, "sites": [["Mo", "1a", 0, 0, 0], ["Mn", "1a", 0.2528, 0, 0.4974], ["Mn", "1b", 0.4943, 0.5, 0.1484], ["Mn", "1b", 0.7529, 0.5, 0.6418], ["B", "1a", 0.4953, 0, 0.8474], ["B", "1a", 0.7553, 0, 0.3646], ["B", "1b", 0.2777, 0.5, 0.7771], ["B", "1b", 0.9785, 0.5, 0.3034]]}}, "notes_on_the_results": {"notes": ["Its electrons could fill whole bands, but these overlap the next by at least 0.78 eV."]}, "run_times": {"relaxation_and_ground_state": ["r²SCAN single point, 2 runs (8 atoms, spin-polarised): 8 s (120 k-points) and 64 s (1,152 k-points) on 4 vCPUs (Intel Xeon 6975P-C).", "r²SCAN relaxation (8 atoms, 540 k-points, spin-polarised, 6 steps): 11 s on 16 vCPUs (AMD EPYC).", "r²SCAN single point, 14 runs (8 atoms, light settings): from 11 s (420 k-points) to 23 s (420 k-points, spin-polarised) on 4 vCPUs (Intel Xeon), summing to 4.4 min.", "r²SCAN single point, 22 runs (16 atoms, spin-polarised): from 11 s (216 k-points, light settings) to 32 s (576 k-points) on 16 vCPUs, summing to 6.6 min.", "r²SCAN relaxation, 2 runs (16 atoms, spin-polarised): 36 s (270 k-points, 6 steps) and 1.7 min (280 k-points, 7 steps) on 16 vCPUs (Intel Xeon).", "r²SCAN single point with band energies (8 atoms, 1,152 k-points, bands at 781 k-points, spin-polarised): 33 s on 16 vCPUs (AMD EPYC).", "Together these used 3.0 vCPU-hours."]}}